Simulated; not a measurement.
{"formula": "Fr4Br3Cl", "space_group": "Pm-3m", "property": "lattice thermal conductivity", "of": {"temperature_K": 600}, "method": {"name": "the phonons' Boltzmann equation with three-phonon, four-phonon and isotope scattering, and wave-like tunnelling between branches, on forces from r²SCAN+rVV10", "program": "The DFT code, phono3py 4.13 and FourPhonon 1.3, with our own scripts for the force constants", "known_error": "In our tests near 300 K, some in PBEsol, crystals that were too anharmonic for this method or had imaginary modes came out at 0.3 to 4 times the measured value."}, "notes": ["Br and Cl are ordered here on sites with like surroundings, over which a real sample may mix them at random. The conductivity is the ordered model's. Scattering by disorder is left out, so the disordered alloy's may be several times lower, above all where it mixes unlike masses.", "An element's sites are numbered in the order in which the structure lists them.", "Fr is taken as one isotope, and the defects that radioactive decay leaves in a real crystal, which lower its conductivity, are left out.", "Wavevectors q are in the reciprocal axes of the conventional cell.", "The vibrations are calculated without spin–orbit coupling, which can shift them with such heavy atoms.", "The remaining notes are on the crystal's structure and ground state.", "Nearly all the compounds of Fr from which the hull is built are copies of like elements' compounds, so a missing competing phase is likelier than usual.", "The gap of a halide in r²SCAN+rVV10 is typically 25 to 35% too narrow, by our tests.", "With spin–orbit coupling a gap in r²SCAN+rVV10 is usually too narrow, so it needn't be nearer the real one than the gap without."], "caution": "Some of these results are doubtful; see the notes after them.", "values": {"conductivity_W_per_m_K": null}, "structure": {"cell": {"a": 7.303}, "sites": [["Fr", "1a", 0, 0, 0], ["Fr", "3c", 0, 0.5, 0.5], ["Br", "3d", 0.5, 0, 0], ["Cl", "1b", 0.5, 0.5, 0.5]], "relaxed_in": "r²SCAN+rVV10", "starting_structure": "a guess, made by putting other elements into another crystal's structure, with its cell estimated from like compounds, by learned potentials and a fit to DFT's volumes"}, "ground_state": {"method": "r²SCAN+rVV10", "program": "dft", "energy_above_hull_meV_per_atom": 59, "magnetic_order": "none"}, "notes_on_the_results": {"notes": ["The conductivity isn't settled, since in displacements as large as thermal motion's at 600 K the cubic forces are 50.5% of the harmonic ones, and we trust force constants of the lattice at rest only up to 30%. The fitted force constants give no imaginary phonon.", "Its phonons' widths are on average 33.8% of their frequencies, counting none as over 100%, where we trust this perturbation theory only up to 8%. Without four-phonon scattering, whose calculated rates are unsure once they are so high, the mean width would be 13.3%. The solution itself came to 0.41 W/(m K), as a mean over directions. That and the figures below may be far off, and count as no values. In our tests, crystals that were too anharmonic mostly came out at 0.4 to 0.9 times their measured conductivities, but CuI at 4 times. The force constants were fitted to the forces in 62 randomly displaced supercells, with Born charges found by perturbation theory with r²SCAN.", "The heat capacity is 0.85 MJ/(m³ K). In displacements as large as classical thermal motion's, the cubic forces are 51% of the harmonic ones. The strongest bonds set that figure, which says little of a loosely held atom. Over all the modes, most of which carry little heat, the phonons' widths are on average 33.8% of their frequencies, and would be 13.3% without four-phonon scattering. Four-phonon collisions make 42% of the scattering of those that carry the heat.", "Half of the heat is carried by phonons below 22 cm⁻¹, and nine tenths below 39, in a spectrum that reaches 112 and whose widest gap runs from 57 to 72. Half is carried by free paths of over 3.2 nm, in modes that hold 6.7% of the heat capacity. Half is carried by phonons that are faster than 1.4 km/s, and half by those that live longer than 2.3 ps. These medians follow whichever modes still carry the heat, so more scattering can raise them.", "By frequency, in steps of 5 cm⁻¹ from zero, the shares of the heat are 3, 3, 14, 23, 15, 14, 11, 8 and 4%, with 5% above 45. By branch, counted from the lowest at each wavevector, the first 6 carry 19, 16, 11, 10, 8 and 9%, and the other 18 together 27%.", "These are the 8 modes with the largest shares of the heat on this mesh of 1,331 wavevectors, each with its number of equivalent wavevectors, its frequency, speed and lifetime, and their joint share: branch 1 at q = (3/11, 2/11, 1/11), ×48, 14 cm⁻¹, 1.8 km/s, 3.6 ps, 1.6%; branch 1 at q = (4/11, 3/11, 1/11), ×48, 16 cm⁻¹, 1.6 km/s, 4.2 ps, 1.5%; branch 2 at q = (2/11, 1/11, 0), ×24, 12 cm⁻¹, 2.2 km/s, 3.6 ps, 1.3%; branch 1 at q = (4/11, 2/11, 1/11), ×48, 15 cm⁻¹, 1.7 km/s, 3.4 ps, 1.3%; branch 1 at q = (5/11, 4/11, 1/11), ×48, 20 cm⁻¹, 1.4 km/s, 4.3 ps, 1.2%; branch 1 at q = (5/11, 3/11, 1/11), ×48, 18 cm⁻¹, 1.5 km/s, 3.7 ps, 1.1%; branch 1 at q = (1/11, 1/11, 0), ×12, 4 cm⁻¹, 0.63 km/s, 55 ps, 1.1%; branch 2 at q = (3/11, 1/11, 0), ×24, 13 cm⁻¹, 2.1 km/s, 3.7 ps, 1.1%. The modes nearest Γ also stand for the longer waves that the mesh misses, so their shares, and those of the lowest frequencies, depend on the mesh. The four-phonon rates are sampled at random, so the lifetime and share of a mode that is scattered mostly that way can be far off.", "It would be 70% higher without four-phonon scattering, the same with one isotope of each element, and 2% lower by relaxation times, which treat every collision as resisting the flow. Tunnelling between modes gives 25% of it, or 0.10 W/(m K), which is left out of the shares of the heat above. Our own correction for the longest sound waves, which phono3py's mesh samples poorly, gives 2% of the conductivity. In grains of 100 nm, whose walls scatter every phonon, it is 0.40 W/(m K), or 98% as much. That includes 0.10 W/(m K) of tunnelling, which was calculated again with the walls' scattering added to the modes' widths. Of the heat in those grains, tunnelling aside, half is carried below 23 cm⁻¹ and nine tenths below 39, and the lowest three branches carry 45%. Tunnelling isn't calculated again for the mean values without four-phonon scattering and with one isotope of each element, but is held at 0.10 W/(m K).", "By the fitted force constants, the lowest optical mode at Γ is 14 cm⁻¹, with 78% of its kinetic energy on Fr (42% on Fr1 and 36% on Fr2) and 17% on Br; and the lowest mode of the waves that double the cell, at X, is 11 cm⁻¹, moving the atoms mostly across the wavevector, with 73% of its kinetic energy on Fr (45% on Fr1 and 28% on Fr2) and 27% on Br. Under 40 cm⁻¹ the fit can be off by tens of cm⁻¹, and can hide a weak instability. A mode can be low because its atoms are heavy, so these shares needn't show which atom is held most loosely.", "At 600 K its phonons are strongly damped. Heat then also shifts their frequencies, which is left out, and can change the value by a third or more.", "A separate calculation of its harmonic spectrum, by frozen waves, found no imaginary mode at its own wavevectors."]}, "run_times": {"this_property": ["Drawing of randomly displaced supercells: 1 s on 4 vCPUs (AMD EPYC).", "r²SCAN+rVV10 single point, 52 runs: from 27 s (40 atoms, 2 k-points) to 4.7 min (40 atoms, 4 k-points) on 16 vCPUs, summing to 64 min.", "r²SCAN+rVV10 single point, 14 runs (24 atoms, 4 k-points): 69 to 88 s each on 4 vCPUs (AMD EPYC), summing to 19 min.", "r²SCAN DFPT permittivity and Born charges with their ground state (8 atoms, 32 k-points, 32-point k-mesh for the field's response in a reduced basis, 384-point k-mesh for the sum of the electric susceptibility): 1.7 min on 4 vCPUs (AMD EPYC).", "phono3py and FourPhonon, phonon Boltzmann transport with three-phonon scattering and randomly sampled four-phonon processes, after a fit of force constants to given forces (8 atoms, 1,331 three-phonon q-points): 67 s on 16 vCPUs (Intel Xeon).", "Together these used 19 vCPU-hours."]}}